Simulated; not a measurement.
{"formula": "K3CeTb2S6", "space_group": "C2/m", "property": "magnetic ground state among collinear orders", "method": {"name": "r²SCAN+rVV10", "program": "our DFT code", "known_error": "On compounds of Ce, Yb and the actinides in our tests, it told rightly whether a magnet has a net moment or is an antiferromagnet in 29 of 41, and gave moments to 30 of 43 that have no magnetic order. Its competing phases and elements may have used any of our builds. Put on one zero, their energies agreed within 0.13 meV per atom in nine of ten, but about one magnetic run in fifty ended in another state."}, "notes": ["The moments are spins alone, and a site's is that within a sphere whose radius is about 0.4 of its atom's shortest bond.", "Tb is calculated as trivalent, with its 4f electrons held in the core, so their moment and levels are left out. Its PAW file is pslibrary's, regenerated with an added f projector that was set by agreement with VASP.", "r²SCAN leaves the 4f electron of trivalent Ce at the Fermi level, which can make an insulator a metal. A partly filled 4f shell has several states in r²SCAN, and a calculation can end in one that is up to 0.1 eV per atom above the lowest.", "Beside the open 4f shell of trivalent Ce, Eu or Yb, the gap in r²SCAN+rVV10 usually opens at the 4f levels, and was 4 to 8 times too narrow in our tests on five oxides.", "The moment on Ce is the spin alone, without the orbital moment, which opposes the spin and is usually larger."], "caution": "Some of these results are doubtful; see the notes after them.", "structure": {"cell": {"a": 7.098, "b": 12.295, "c": 7.642, "beta": 108.05}, "sites": [["K", "2a", 0, 0, 0], ["K", "4g", 0, 0.3346, 0], ["Ce", "2d", 0, 0.5, 0.5], ["Tb", "4h", 0, 0.1668, 0.5], ["S", "4i", 0.2267, 0, 0.7064], ["S", "8j", 0.24, 0.329, 0.7067]], "relaxed_in": "r²SCAN+rVV10", "starting_structure": "a calculated one from the Alexandria database"}, "values": {"magnetic_order_without_the_4f_moments_of_Tb": "ferromagnetic", "kind_of_order_is_decided_in_this_method": false, "net_moment_without_the_4f_moments_of_Tb_μB_per_formula_unit": 1.0, "magnetisation_without_the_4f_moments_of_Tb_T": 0.037, "site_moments_without_the_4f_moments_of_Tb_μB": {"Ce": 0.99}, "list_of_orders": [{"order": "parallel spins", "energy_meV_per_magnetic_atom": 0}, {"order": "spins opposed in none of the Ce–Ce pairs at 7.10 Å and all at 7.64 Å", "energy_meV_per_magnetic_atom": 0.0}, {"order": "spins opposed in 2/3 of the Ce–Ce pairs at 7.10 Å and none at 7.64 Å", "energy_meV_per_magnetic_atom": 0.3}, {"order": "spins opposed in 2/3 of the Ce–Ce pairs at 7.10 Å and all at 7.64 Å", "energy_meV_per_magnetic_atom": 0.4}]}, "ground_state": {"method": "r²SCAN+rVV10", "program": "our DFT code", "energy_above_hull_meV_per_atom": 4}, "notes_on_the_results": {"notes": ["By their coarse meshes of k-points, the list's energies can be several meV off.", "The magnetic order is undecided, since the lowest states are too close to rank with confidence. One of them has opposed spins and no net moment, and the values are for another. The spins lie 7.1 Å or more apart and hardly couple, so they would be paramagnetic at all but the lowest temperatures.", "This is the lowest state found from seven collinear starts. The list's distances and energies, per Ce, are from rougher runs with fewer k-points, on the structure relaxed from parallel spins. With the full k-points, and relaxed only where that promised a gain, the best other state lies within 0.1 meV per Ce of it. The list leaves out the state without moments, which lies at +651."]}}